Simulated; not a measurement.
{"formula": "LaIrPt", "space_group": "Imma", "property": "Mössbauer parameters", "of": {"nucleus": "193Ir"}, "method": {"name": "r²SCAN", "program": "dft", "known_error": "These runs use's own PAW data, which differ from the ground state's."}, "notes": ["Spin–orbit coupling is left out, which can move the gradients at and beside Ir and Pt. In our tests it moved some heavy elements' by next to nothing, and Bi's in Bi₂Se₃ by over half."], "values": {"sites": {"Ir": {"isomer_shift_mm_per_s": 0.66, "quadrupole_splitting_mm_per_s": -3.29, "Vzz_1e21_V_per_m2": -21.3, "asymmetry": 0.03, "Vzz_axis": "at 36° to its shortest bond (to Pt)"}}}, "structure": {"cell": {"a": 5.449, "b": 5.5, "c": 7.77}, "sites": [["La", "4e", 0, 0.25, 0.627], ["Ir", "4a", 0, 0, 0], ["Pt", "4c", 0.25, 0.25, 0.25]], "relaxed_in": "r²SCAN", "starting_structure": "a calculated one from the Alexandria database"}, "ground_state": {"method": "r²SCAN", "program": "dft", "energy_above_hull_meV_per_atom": 17, "magnetic_order": "none"}, "notes_on_the_results": {"notes": ["The parameters are for atoms at rest. Velocities are for the γ ray of 73 keV. The splitting has the sign of eQVzz, for the ground level's tabulated quadrupole moment Q of +751 mb (Stone, IAEA, INDC(NDS)-0833, 2021).", "By Löwdin's projections in the DFT code, Ir's d orbitals hold 8.03 electrons, and dxy + dx²−y² − (dxz + dyz)/2 − dz² is +0.24, with z along the axis of Vzz. These counts move charge from anions to cations, so they compare only between sites with like neighbours, and to about 0.03 electron. A positive imbalance makes Vzz more positive, but uneven p orbitals, which aren't counted, often outweigh it.", "The isomer shift is against Ir metal, from the density at the nucleus by a straight line that is fitted to the measured shifts of 7 sites. So few sites make the known error itself unsure, and five of them are complex ions, which we calculated in salts of our own choice."]}, "run_times": {"this_property": ["r²SCAN single point with electric field gradients (6 atoms, 15×15×15 k-mesh): 1.8 min on 4 vCPUs (Intel Xeon).", "r²SCAN single point with electric field gradients on a coarser k-mesh as a check (6 atoms, 1,536 k-points): 43 s on 4 vCPUs (Intel Xeon).", "r²SCAN single point (6 atoms, 9×9×9 k-mesh): 30 s on 4 vCPUs (AMD EPYC).", "Together these used 12 vCPU-minutes."]}}